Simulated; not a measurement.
{"formula": "LaCo4Ge6", "space_group": "I-42m", "property": "electric field gradients and quadrupole couplings", "method": {"name": "r²SCAN", "program": "dft", "known_error": "In our tests on 74 crystals, 83 quadrupole couplings of various elements lay typically 10% from the measured ones, and within 25% four times in five, though small ones can be far off."}, "notes": ["The gradients are for atoms at rest. Vzz is the tensor's principal value of largest size. A coupling is the size of eQVzz/h, for the isotope's tabulated quadrupole moment Q (Stone, IAEA, INDC(NDS)-0833, 2021). A site's number counts its element's sites in the structure's order.", "The remaining notes are on the crystal's structure and ground state.", "r²SCAN puts the magnetic metals Cr, Fe and Co too low in energy beside many of their compounds, so one that has been made can seem unstable, most of all where that element is among its competing phases."], "caution": "Some of these results are doubtful; see the notes after them.", "values": {"sites": {"La": {"Vzz_1e21_V_per_m2": 14.8, "asymmetry": 0.0, "isotope": "139La", "quadrupole_coupling_size_MHz": 73.8, "highest_NQR_line_MHz": 15.8}, "Co": {"Vzz_1e21_V_per_m2": -3.05, "asymmetry": 0.38, "Vzz_axis": "at 39° to its shortest bond (to Ge)", "isotope": "59Co", "quadrupole_coupling_size_MHz": 31.0, "highest_NQR_line_MHz": 6.55}, "Ge1": {"Vzz_1e21_V_per_m2": 15.7, "asymmetry": 0.45, "isotope": "73Ge", "quadrupole_coupling_size_MHz": 74.3, "highest_NQR_line_MHz": 12.2}, "Ge2": {"Vzz_1e21_V_per_m2": -15.5, "asymmetry": 0.44, "isotope": "73Ge", "quadrupole_coupling_size_MHz": 73.6, "highest_NQR_line_MHz": 12.1}}}, "structure": {"cell": {"a": 6.342, "c": 8.51}, "sites": [["La", "2a", 0, 0, 0], ["Co", "8i", 0.1689, 0.1689, 0.4094], ["Ge", "4c", 0, 0.5, 0], ["Ge", "8i", 0.1824, 0.1824, 0.6914]], "relaxed_in": "r²SCAN", "starting_structure": "a calculated one from the Alexandria database"}, "ground_state": {"method": "r²SCAN", "program": "dft", "energy_above_hull_meV_per_atom": 56, "magnetic_order": "none"}, "notes_on_the_results": {"notes": ["By Löwdin's projections, Co's d orbitals hold 8.02 electrons, and dxy + dx²−y² − (dxz + dyz)/2 − dz² is −0.09, with z along the axis of Vzz. These counts move charge from anions to cations, so they compare only between sites with like neighbours, and to about 0.03 electron. A positive imbalance makes Vzz more positive, but uneven p orbitals, which aren't counted, often outweigh it.", "At La, Ge1 and Ge2, a coarser mesh of k-points may change the gradient by up to a quarter, or by 0.04 × 10²¹ V/m² where it is small."]}, "run_times": {"this_property": ["r²SCAN single point with electric field gradients (11 atoms, 1,152 k-points): 18 s on 16 vCPUs (AMD EPYC).", "r²SCAN single point with electric field gradients (11 atoms, 8×8×8 k-mesh): 30 s on 4 vCPUs (AMD EPYC).", "r²SCAN single point (11 atoms, 8×8×8 k-mesh): 41 s on 4 vCPUs (AMD EPYC).", "Together these used 9.5 vCPU-minutes."]}}